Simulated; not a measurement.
{"title": "A matched pair for the selective deposition of HfO₂: Hf(MeCp)₂Me(OMe), with BuSH as the inhibitor, on W(110) and on Si₃N₄", "precursor": "Hf(MeCp)₂Me(OMe) [methoxo(methyl)bis(methylcyclopentadienyl)hafnium]", "inhibitor": "BuSH [butanethiol]", "co-reactant": "H₂O [water]", "series": ["Selective deposition: each precursor, after BuSH [butanethiol], on two surfaces. The first is bare W(110), and the second is amorphous Si₃N₄ with 4.3 NH₂ and 4.3 NH per nm²", "Selective deposition: Hf(MeCp)₂Me(OMe) [methoxo(methyl)bis(methylcyclopentadienyl)hafnium], after each inhibitor, on two surfaces. The first is bare W(110), and the second is amorphous Si₃N₄ with 4.3 NH₂ and 4.3 NH per nm²"], "method": "Plane-wave PAW DFT, on periodic slabs. Learned potentials quenched any glass and proposed the poses and paths, and r²SCAN+rVV10 refined the lowest, so it gives the structures, bond lengths and charges. The other functionals' energies are single points on those structures, with hybrids only where the slab has a gap. A lower pose or path may exist, and only a few sorts of first reaction were searched. On a layer those were up to three sorts at what is left of the surface, and one attack on the inhibitor.", "known_errors": "Such calculations failed our test of whether they predict a measured selectivity. A kinetic rule, which we fixed beforehand, turned their energies into a call of growth on one surface, on the other, or with no selectivity. It was right for 22 of 50 published cases (44%), where always saying “no selectivity” is right for 25. Of the 25 selective cases it got 6 and had 3 backwards, and it called 9 of the other 25 selective. Where all the functionals agreed it was right for 19 of 38. On 24 further cases it got 11, as does that same guess. This tests the slabs, the energies and that rule together, and says nothing of any one energy's accuracy. The simpler comparisons of rates that are given here weren't tested themselves, and neither they nor the methods' agreement should be read as a forecast of whether or where a film grows. Each surface is one small, ideal patch, which is taken to stay as it is. A rate is that of the most reactive site that was found, however scarce, so a face with few such sites can seem as reactive as one with many. Steps, grain boundaries, dirt, later reactions, the precursor's decomposition in the gas and the growth of nuclei are left out, so a ratio of first steps' rates isn't a film's selectivity. This method's transition states missed our check against measurements: r²SCAN+rVV10 put 18 of 19, mostly of small molecules on silicon and metals, lower against the gas than experiments do, and was off by 0.38 eV on average (76% of their mean size, or 3.7 decades in a rate at 250 °C), and rev-vdW-DF2 by 0.30 eV (59%). A second check judged r²SCAN+rVV10's mean errors by pass marks that we fixed beforehand. Its measurements are mostly of small molecules, and its desorptions mostly of weakly bound ones, near 200 K. The 55 free-energy barriers to desorption from metals were 22% off, mostly too high, which passes, but is no better than guessing one value for all (rev-vdW-DF2 was 30% off, mostly too low, and misses). Without Au and Ag r²SCAN+rVV10's error is 32%, which would miss. The 31 on bare oxides and graphite were 18% off, which passes (rev-vdW-DF2 was 29% off, and misses). The 20 prefactors of desorption were 1.5 decades off, mostly too high, which only just passes, but is no better than guessing one value for all. The 16 free-energy barriers to a first reaction on metals were 26% off, mostly too low, which misses (rev-vdW-DF2 was 26% off, mostly too low, and misses). The 14 free-energy barriers to a layer's decomposition on metals were 51% off, mostly too high, which misses, and is no better than guessing one value for all (rev-vdW-DF2 was 50% off, and misses). The worst was four times too high, in a perfect layer that left its fragments no free site, and 3 more layers gave no value. The 10 chances that a precursor reacts at a collision were 4.2 decades off, too high in 8, which misses, and is no better than guessing one value for all (rev-vdW-DF2 was 4.0 decades off, too high in 8, and misses). About half of those references are our estimates from the dose that saturates a face, whereas the calculation is for its best site. The 12 chances that H₂ or CH₄ reacts at a collision with a metal were 1.6 decades off, too high in 12, which passes (rev-vdW-DF2 was 1.0 decades off, too high in 10, and passes). The 43 full layers' densities were 27% off, which misses. On metals the outcome was right for 42 of 43 molecules that react on heating, and 18 of 27 that leave whole, which misses. Another 5 of its slowest cases hadn't ended. No rate was checked for a precursor of Mo, Ru or Hf, on a native oxide, or for any precursor on a layer. The Si₃N₄ slab isn't in its lowest form. The values here count from the slab as it was prepared, unless they say otherwise.", "definitions": "Energies are electronic ones, in eV, with no zero-point term. A binding energy, a top and a reaction energy count from the surface and the molecule apart, and are negative where they lie lower. A reaction's top is its highest saddle, or what stands in for one, and its products may lie higher still. Its barrier is that top above the whole molecule's bound state, as it's given. No barrier was searched between that state and the gas or a path's start, so the desorption barrier is taken as the binding's size. A reaction's values are those of the site where its path was followed, and its product may lie lower at another. A table of the fastest reaction's rates takes each method's own fastest at each temperature. But on a layer each reaction's way in from the gas was followed too, and gives the top where it's the harder step. A layer's loss counts from the intact layer, with any co-reactant apart. It's that of one of the better-held molecules, so a weaker one may go sooner, and the last ones later. A method that has no value for it is given r²SCAN+rVV10's in the fates. Those and the uptakes are a freshly dosed layer's, before any co-reactant. A star marks what is bound to the surface, and ·H a molecule or ligand that has taken up a hydrogen.", "rates": {"about": "Rates are by transition-state theory, from each named method's energies on r²SCAN+rVV10's structures, with a value for each temperature. The spread is the range of the methods' logarithms. rev-vdW-DF2 and optB88-vdW are close kin, so their agreement shows little. Gases are ideal, with their translation, rigid rotation, symmetry number and spin. Calculated vibrations are r²SCAN+rVV10's harmonic ones, of the whole molecule and of the surface's light atoms that it engages. A small imaginary one counts as real, and any under 50 cm⁻¹ is raised to that. Estimated vibrations come from a rule of ours, which turns a gas's rigid motions into soft vibrations and is fitted to calculated ones, so their prefactors are only typical ones. On 919 calculated states, most of them outside that fit, it misses the free energy's thermal part by 12% on average (about 13-fold in a rate at 280 °C), and by far more with bulky ligands, so it's shifted to match a like calculated state where there is one. For a bulky precursor that is bonded or reacting on an insulator's layer, that shift instead comes from fits of ours to how tightly its structure is held, made on about 4,000 calculated states. With each face left out in turn, they miss those states' thermal part by 5% on average (about threefold in a rate at 250 °C). They're less sure in the most crowded states, and at a top that is no saddle. On a conductor's layer the same fits are used, and are less sure, since they were made on insulators. They're corrected there by half of their mean miss on the clean face, for that precursor or else for others. Every site is taken to cover 0.2 nm², to match the calculated one, to ignore its neighbours and to trap each molecule that strikes it while it's empty. Desorption follows from that by detailed balance. “At once” marks a constant over kT/h, about 10¹³ s⁻¹, where this theory fails and no spread is given. A reaction's rate is how fast an unreacted site is converted for good, if that were its only reaction. A product can fall back until its by-product leaves, or until a further step uses it up, which is assumed to take a second. Only the time that a site spends unreacted is counted, so a rate can exceed that step's. A reaction with no barrier, whose product lies below the bound molecule, is taken straight from the gas, with no wait as that molecule, so its rate is an upper limit. A layer's group that leaves as a molecule counts as lost only once it's in the gas. An H atom that splits off an arriving molecule on a metal is assumed not to return. The rate includes the wait for a molecule, so it can't exceed the collisions, and methods that all reach that limit may still differ on the barrier. Tunnelling, other conformers and a weakly bound molecule's free gliding are left out, so the spread isn't the whole error. These are single steps on an ideal face, and not rates of growth.", "celsius": [150, 250, 350], "pressures_Pa": {"precursor": 10, "inhibitor": 100, "co-reactant": 100}}, "surfaces": {"W(110)": {"is": "bare W(110)", "work_function_eV": {"r²SCAN+rVV10": 4.99}}, "Si₃N₄": {"is": "amorphous Si₃N₄ with 4.3 NH₂ and 4.3 NH per nm²", "note": "This is one patch of 1.2 nm² of one glass, whose sites differ from each other and from other patches'. Its top has tetrahedra that share an edge, which may be unusually reactive.", "slab's_band_edges_from_the_vacuum_eV": {"r²SCAN+rVV10": {"highest_filled": -4.53, "lowest_empty": -0.76}, "HSE06-D3(BJ)": {"highest_filled": -5.15, "lowest_empty": -0.75}}}}, "precursor_on_the_clean_surfaces": {"Si₃N₄": {"cell": "1.16 nm², 105 atoms before the gas, 1×1 k-points and 540 eV", "whole_molecule": {"held_by": "1 hydrogen bond between its O and the face's H", "shortest_distances_Å": {"its O to the face's H": 2.02}, "bader_charge_of_the_bound_molecule_e": 0.0, "binding_energy_eV": {"r²SCAN+rVV10": -1.04, "rev-vdW-DF2": -0.92, "optB88-vdW": -1.24, "HSE06-D3(BJ)": -1.2, "ωB97M-V": -1.17, "spread": "0.32 eV (31%)"}, "vibrations": "calculated", "desorption": {"log10_prefactor_per_second_at_250_C": 19.7, "log10_rate_constant_per_second": {"r²SCAN+rVV10": [8.5, 10.7, 12.1], "rev-vdW-DF2": [10.1, 11.9, "at once"], "optB88-vdW": [6.3, 8.8, 10.6], "HSE06-D3(BJ)": [6.7, 9.2, 10.9], "ωB97M-V": [7.0, 9.5, 11.1], "spread": [3.8, 3.1, null]}}}, "fastest_reaction_by_r²SCAN+rVV10_at_250_C": {"equation": "N–H* + Hf(MeCp)₂Me(OMe) → N–Hf(MeCp)₂Me* + MeOH", "sort": "exchange of its OMe with the face's N–H", "lengths_at_its_top_Å": {"N–H, parting": 1.39, "H–O, forming": 1.12, "Hf–N, forming": 2.31}, "reaction_energy_with_the_by_product_in_the_gas_eV": {"r²SCAN+rVV10": -0.12, "rev-vdW-DF2": -0.03, "optB88-vdW": -0.28, "HSE06-D3(BJ)": -0.44, "ωB97M-V": -0.35, "spread": "0.41 eV (342%)"}, "desorption_barrier_of_the_by_product_eV": {"r²SCAN+rVV10": 0.32, "rev-vdW-DF2": 0.24, "optB88-vdW": 0.33, "HSE06-D3(BJ)": 0.27, "ωB97M-V": 0.28, "spread": "0.09 eV (28%)"}, "vibrations": "calculated", "log10_prefactor_per_second_at_250_C": 10.8}, "other_reactions": [{"equation": "N–H* + Hf(MeCp)₂Me(OMe) → N–Hf(MeCp)₂(OMe)* + CH₄", "r²SCAN+rVV10": {"reaction_energy_with_the_by_product_in_the_gas_eV": -1.95}}]}}, "inhibitor_on_the_clean_surfaces": {"W(110)": {"cell": "1.13 nm², 64 atoms before the gas, 3×3 k-points and 510 eV", "whole_molecule": {"held_by": "2 bonds between its S and the face's W", "shortest_distances_Å": {"its S to the face's W": 2.42}, "bader_charge_of_the_bound_molecule_e": -0.22, "binding_energy_eV": {"r²SCAN+rVV10": -2.16, "rev-vdW-DF2": -1.87, "optB88-vdW": -1.83, "spread": "0.33 eV (15%)"}, "vibrations": "calculated", "desorption": {"log10_prefactor_per_second_at_250_C": 18.3, "log10_rate_constant_per_second": {"r²SCAN+rVV10": [-6.5, -1.8, 1.4], "rev-vdW-DF2": [-3.0, 1.1, 3.8], "optB88-vdW": [-2.5, 1.5, 4.2], "spread": [4.0, 3.3, 2.8]}}}, "fastest_reaction_by_r²SCAN+rVV10_at_250_C": {"equation": "BuSH → SBu* + H*, by S–H scission", "doubts": ["Some of these results are doubtful; see the notes after them."], "sort": "scission of its S–H bond", "bader_charge_of_the_gas's_atoms_at_its_end_e": -1.09, "vibrations": "calculated", "notes_on_the_results": {"doubts": ["No barrier was found on the path to its product, so its rate is an upper limit."]}}, "other_reactions": [{"equation": "BuSH → C₄H₉* + S* + H*, in which further bonds part too", "doubts": ["Some of these results are doubtful; see the notes after them."], "notes_on_the_results": {"doubts": ["Bonds other than its own changed too, and the energies include that.", "A path with a saddle 0.62 eV lower was passed over, for its poorer product or its other stages.", "Its reaction energy is that of a lower form of the product, to which no way was calculated."]}}]}, "Si₃N₄": {"cell": "1.16 nm², 105 atoms before the gas, 1×1 k-points and 510 eV", "whole_molecule": {"held_by": "1 hydrogen bond between its H and the face's N and 1 hydrogen bond between its S and the face's H", "shortest_distances_Å": {"its H to the face's N": 2.03, "its S to the face's H": 2.5}, "bader_charge_of_the_bound_molecule_e": -0.04, "binding_energy_eV": {"r²SCAN+rVV10": -0.77, "rev-vdW-DF2": -0.71, "optB88-vdW": -0.87, "HSE06-D3(BJ)": -0.88, "ωB97M-V": -0.77, "spread": "0.17 eV (22%)"}, "vibrations": "calculated", "desorption": {"log10_prefactor_per_second_at_250_C": 17.4, "log10_rate_constant_per_second": {"r²SCAN+rVV10": [9.4, 10.9, 11.9], "rev-vdW-DF2": [10.1, 11.5, 12.4], "optB88-vdW": [8.2, 9.9, 11.1], "HSE06-D3(BJ)": [8.0, 9.8, 11.0], "ωB97M-V": [9.4, 10.9, 11.9], "spread": [2.1, 1.7, 1.4]}}}, "fastest_reaction_by_r²SCAN+rVV10_at_250_C": {"equation": "NH₂* + BuSH → SBu* + NH₃", "sort": "condensation of its S–H with the face's N–H group", "lengths_at_its_top_Å": {"S–H, parting": 2.42, "H–N, forming": 1.02, "Si–S, forming": 2.84}, "reaction_energy_with_the_by_product_in_the_gas_eV": {"r²SCAN+rVV10": -0.19, "rev-vdW-DF2": -0.22, "optB88-vdW": -0.29, "HSE06-D3(BJ)": -0.34, "ωB97M-V": -0.2, "spread": "0.15 eV (79%)"}, "the_same_with_the_product_settled_to_a_lower_form_which_the_rates_do_not_use_eV": {"r²SCAN+rVV10": -0.32, "rev-vdW-DF2": -0.33, "optB88-vdW": -0.42, "HSE06-D3(BJ)": -0.46, "ωB97M-V": -0.36, "spread": "0.14 eV (44%)"}, "desorption_barrier_of_the_by_product_eV": {"r²SCAN+rVV10": 0.54, "rev-vdW-DF2": 0.51, "optB88-vdW": 0.57, "HSE06-D3(BJ)": 0.56, "ωB97M-V": 0.55, "spread": "0.06 eV (11%)"}, "vibrations": "calculated", "log10_prefactor_per_second_at_250_C": 11.6}, "other_reactions": [{"equation": "BuSH → SBu* + H*, by S–H scission, opening one of the face's Si–N bonds", "notes_on_the_results": {"doubts": ["At 250 °C its product mostly falls back."]}}]}}, "inhibitor_layers": {"W(110)": {"form": "a layer of C₄H₉S from BuSH, held by S–W bonds (BuSH → C₄H₉S* + ½ H₂)", "molecules_in_the_cell": 9, "molecules_per_nm2": 6.1, "height_Å": 8.1, "bonds_to_the_face": {"S–W": {"for_each_molecule": 2.9, "mean_Å": 2.48}}, "share_of_the_face_hidden_from_above": 0.99, "widest_opening_from_above_Å": 0.4, "widest_opening_with_one_missing_Å": 3.0, "energy_of_adding_the_first_eV": {"r²SCAN+rVV10": -2.84, "rev-vdW-DF2": -2.58, "optB88-vdW": -2.56, "spread": "0.28 eV (10%)"}, "loss_by_heat": {"equation": "C₄H₉S* → C₄H₉* + S*", "doubts": ["Some of these results are doubtful; see the notes after them."], "vibrations": "calculated and estimated", "notes_on_the_results": {"doubts": ["By r²SCAN+rVV10 at 250 °C its product mostly falls back, so its rate of crossing is an upper limit on its decomposing by this path.", "In C₄H₉S* → C₄H₉* + S* nothing was followed to the gas. Its products were reached by no joined path, and may still lie far above their lowest places. So the molecule may decompose nearly as fast as it crosses that top.", "Its reaction energy is that of a lower form of the product, to which no way was calculated.", "The layer is crowded, in that its weakest molecule gains 0.6 eV less than a lone one in r²SCAN+rVV10. Any one molecule's loss can relieve that, so a fast loss may only thin the layer."]}}, "loss_by_H₂O": {"equation": "C₄H₉S* + H₂O → BuSH + OH*", "doubts": ["Some of these results are doubtful; see the notes after them."], "note": "In r²SCAN+rVV10 its top is crossed far faster than this, and the rate is set by the escape of what leaves.", "vibrations": "calculated", "notes_on_the_results": {"doubts": ["This is of H₂O's binding. The face has rearranged under the bound molecule, in that 1 of its W–S bonds parted. The binding includes that, and no barrier to it was searched for.", "The layer is crowded, in that its weakest molecule gains 0.6 eV less than a lone one in r²SCAN+rVV10. Any one molecule's loss can relieve that, so a fast loss may only thin the layer."]}}}, "Si₃N₄": {"height_Å": 4.0, "bonds_to_the_face": {"S–Si": {"for_each_molecule": 1.0, "mean_Å": 2.16}}, "share_of_the_face_hidden_from_above": 0.75, "widest_opening_with_one_missing_Å": 5.9, "face's_protons_left_in_the_cell": {"N–H": 9}, "energy_of_adding_the_first_eV": {"r²SCAN+rVV10": -0.42, "rev-vdW-DF2": -0.42, "optB88-vdW": -0.54, "HSE06-D3(BJ)": -0.61, "ωB97M-V": -0.45, "spread": "0.19 eV (45%)"}, "notes_on_the_results": {"doubts": ["By r²SCAN+rVV10 this form wouldn't be taken up in 100 s at 100 Pa and then stay for a second, between 100 and 300 °C, so the layer may not form."]}}}, "precursor_on_a_full_layer": {"W(110)": {"note": "These take the layer as given, though r²SCAN+rVV10 doesn't show it to stay at 150 or 250 or 350 °C.", "whole_molecule": {"held_by": "no bond or hydrogen bond, going by distances", "shortest_distances_Å": {"its C to an inhibitor's H": 2.75}, "height_of_its_Hf_above_the_undisturbed_layer's_highest_heavy_atom_Å": 4.2, "bader_charge_of_the_bound_molecule_e": 0.0, "binding_energy_eV": {"r²SCAN+rVV10": -0.57, "rev-vdW-DF2": -0.49, "optB88-vdW": -0.76, "spread": "0.27 eV (47%)"}, "vibrations": "estimated", "desorption": {"log10_rate_constant_per_second": {"r²SCAN+rVV10": ["at once", "at once", "at once"], "rev-vdW-DF2": ["at once", "at once", "at once"], "optB88-vdW": [11.0, 12.5, "at once"]}}}}, "Si₃N₄": "It wasn't calculated, since this layer isn't shown to stay at any of these temperatures, by any of the methods."}, "precursor_on_a_layer_with_one_molecule_missing": {"W(110)": {"note": "These take the layer as given, though r²SCAN+rVV10 doesn't show it to stay at 150 or 250 or 350 °C.", "whole_molecule": {"held_by": "no bond or hydrogen bond, going by distances", "shortest_distances_Å": {"its H to an inhibitor's H": 2.13}, "height_of_its_Hf_above_the_undisturbed_layer's_highest_heavy_atom_Å": 3.0, "bader_charge_of_the_bound_molecule_e": 0.0, "binding_energy_eV": {"r²SCAN+rVV10": -0.72, "rev-vdW-DF2": -0.63, "optB88-vdW": -0.97, "spread": "0.34 eV (47%)"}, "vibrations": "estimated", "desorption": {"log10_prefactor_per_second_at_250_C": 18.8, "log10_rate_constant_per_second": {"r²SCAN+rVV10": [11.5, 12.9, "at once"], "rev-vdW-DF2": [12.5, "at once", "at once"], "optB88-vdW": [8.6, 10.5, 11.8], "spread": [3.9, null, null]}}}, "fastest_reaction_by_r²SCAN+rVV10_at_250_C": {"equation": "Hf(MeCp)₂Me(OMe) → C₁₄H₁₉HfO* + H*, by C–H scission", "doubts": ["Some of these results are doubtful; see the notes after them."], "sort": "scission of one of its C–H bonds", "lengths_at_its_top_Å": {"C–H, parting": 1.61}, "reaction_energy_eV": {"r²SCAN+rVV10": 1.03, "rev-vdW-DF2": 1.27, "optB88-vdW": 0.84, "spread": "0.43 eV (42%)"}, "vibrations": "estimated", "log10_prefactor_per_second_at_250_C": 11.5, "notes_on_the_results": {"doubts": ["By r²SCAN+rVV10 at 250 °C its H could return within a second, so its rate holds only if that H is carried off.", "Its saddle wasn't followed down to the reactants and the products.", "The search met a form of the layer that lies 0.20 eV below the one that it was given, and its energies count from that."]}}, "notes_on_the_results": {"doubts": ["The search met a form of the layer that lies 0.20 eV below the one that it was given, and its energies count from that."]}}, "Si₃N₄": "It wasn't calculated, since this layer isn't shown to stay at any of these temperatures, by any of the methods."}, "comparison": {"about": "These are calculated steps on ideal slabs, and no forecast of whether or where a film grows, even where the methods agree. A rule that we built on such steps called 22 of 50 published cases of selective deposition rightly (44%), where always saying “no selectivity” gets 25. What follows comes from the same states as the rates above. The precursor's uptake is how often an empty site gains it for at least a second. Where the bound molecule stays that long, every collision is assumed to count, less any that a calculated saddle before that state turns back. Otherwise it's the collisions times the chance of its likeliest reaction that leaves its central atom there. It has a range where a product can fall back or carry that atom off, or where the whole molecule, if it ignored its neighbours, would fill most sites but leaves within a second, as the further step that uses that state up takes a second or no time. Where r²SCAN+rVV10 has a by-product leave within that second, its calculated exit is the further step, and gives no range. By our own criterion the inhibitor stays where a lone molecule takes the layer's form within 100 s at 100 Pa, and then can't return to the gas within a second. A form that loses an H to a metal, or an acidic one to a bare metallic nitride's N or a metal's adsorbed O (whose hop to the metal is assumed), stays instead unless it's over 0.2 eV uphill in free energy, with that H adsorbed or gone as H₂ at 0.1 Pa, and always where we lack the H's energy. The layer is then taken to be complete, unless heat removes one of its molecules, or takes one over the top of a scission on a metal (other than a β hydrogen's), within a second, which may only thin it, and the precursor then has no rate. Nor has it where a form that wouldn't last crosses such a top, or loses one of two fragments other than H, sooner than it returns to the gas. Otherwise, where no form stays the surface is taken to be clean, though a few molecules may still break there, and where only another form does, whose layer wasn't calculated, the precursor has no rate. A layer is full by our own cut-off on what a further molecule gains, and a missing molecule's site is as it was before the inhibitor came. Further bonds, cross-links and reactions of a molecule's leftover ligands are left out, and only a few sorts of loss were searched. A form that has given off a by-product is assumed not to return, though on a hydroxylated oxide it might, by taking a neighbouring OH's proton.", "the_inhibitor's_fate": {"W(110)": {"r²SCAN+rVV10": ["thins or decomposes", "thins or decomposes", "thins or decomposes"], "rev-vdW-DF2": ["thins or decomposes", "thins or decomposes", "thins or decomposes"], "optB88-vdW": ["thins or decomposes", "thins or decomposes", "thins or decomposes"]}, "Si₃N₄": {"r²SCAN+rVV10": ["reacts too slowly to stay", "reacts too slowly to stay", "reacts too slowly to stay"], "rev-vdW-DF2": ["reacts too slowly to stay", "reacts too slowly to stay", "reacts too slowly to stay"], "optB88-vdW": ["reacts too slowly to stay", "reacts too slowly to stay", "reacts too slowly to stay"], "HSE06-D3(BJ)": ["reacts too slowly to stay", "reacts too slowly to stay", "reacts too slowly to stay"], "ωB97M-V": ["reacts too slowly to stay", "reacts too slowly to stay", "reacts too slowly to stay"]}}, "log10_of_the_precursor's_uptake_on_W(110)_over_that_on_Si₃N₄": {"without the inhibitor": {"r²SCAN+rVV10": [8.5, 8.6, 8.6], "rev-vdW-DF2": [10.3, 10.1, 9.9], "optB88-vdW": [6.7, 7.1, 7.4], "spread": [3.6, 3.0, 2.5]}}, "at_250_C": {"without the inhibitor": "By r²SCAN+rVV10, on W(110) the precursor binds by 3.1 eV and stays, and is assumed to be taken up at every collision, which is an upper limit, as any barrier on its way in is left out. On W(110) its bound state already has a bond far longer than in the gas, and so is partly reacted. On Si₃N₄ the precursor is taken up by reacting (N–H* + Hf(MeCp)₂Me(OMe) → N–Hf(MeCp)₂Me* + MeOH), at about 10^-5 s⁻¹. Its calculated uptake is at least tenfold faster on W(110) by all 3 methods."}}, "run_times": {"about": "Measured hours of all the calculations that this pair draws on, most of which other records share. A card is a GPU.", "programs": ["dft", "dft", "PET-MAD-S 1.6.0", "simple-dftd3 1.7"], "r²SCAN+rVV10": {"core_hours": 1948.27, "card_hours": 0.62}, "rev-vdW-DF2": {"core_hours": 272.09}, "optB88-vdW": {"core_hours": 272.19}, "HSE06-D3(BJ)": {"core_hours": 0.26, "card_hours": 0.11}, "ωB97M-V": {"core_hours": 0.72, "card_hours": 0.21}, "searches, and other runs": {"core_hours": 722.08, "card_hours": 0.25}}}